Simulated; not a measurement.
{"formula": "Hf3Cu4Si4", "space_group": "Immm", "property": "plasma frequency and Fermi velocity", "method": {"name": "r²SCAN", "program": "The DFT code and BoltzTraP2 26.3.1", "known_error": "In our tests on 28 metals, its plasma frequencies missed the measured ones by 13% in the median and were mostly too high, most of all in the magnets Fe and FeSn, at 1.7 and 2.6 times the measured."}, "notes": ["BoltzTraP2 interpolated the bands from 605 irreducible k-points. The sums over the Fermi surface are at 300 K, without spin–orbit coupling. The plasma frequency is Drude's, unscreened. All electrons are taken to have one mean free path λ, which isn't calculated. Correlations that make electrons heavier are left out.", "The remaining notes are on the crystal's structure and ground state.", "A crystal with this formula and space group has been made, but this one began from another, predicted structure, and needn't have the same arrangement of atoms."], "caution": "The crystal's structure or ground state is in some doubt; see the notes after the results.", "structure": {"cell": {"a": 3.641, "b": 3.814, "c": 23.478}, "sites": [["Hf", "2a", 0, 0, 0], ["Hf", "4j", 0.5, 0, 0.3554], ["Cu", "4i", 0, 0, 0.2518], ["Cu", "4j", 0.5, 0, 0.0952], ["Si", "4i", 0, 0, 0.4511], ["Si", "4j", 0.5, 0, 0.1892]], "relaxed_in": "r²SCAN", "starting_structure": "a calculated one from the Alexandria database"}, "values": {"plasma_frequency_eV": 3.87, "rms_fermi_velocity_1e5_m_per_s": 5.64, "resistivity_times_mean_free_path_1e-16_ohm_m2": 19.4, "lowest_plasma_frequency_eV": 3.63, "highest_plasma_frequency_eV": 4.0, "resistivity_times_mean_free_path_along_best_axis_1e-16_ohm_m2": 18.7, "resistivity_times_mean_free_path_along_worst_axis_1e-16_ohm_m2": 20.4}, "ground_state": {"method": "r²SCAN", "program": "dft", "energy_above_hull_meV_per_atom": 14, "magnetic_order": "none"}, "notes_on_the_results": {"notes": ["The plasma frequency is 4.00 eV along c, 3.96 along b and 3.63 along a, with a root mean square of 3.87. On their own k-mesh, these sums have 0.27 states per eV and atom at the Fermi level.", "The resistivity times λ is 18.7 × 10⁻¹⁶ Ω m² along c, 19.2 along b and 20.4 along a, with a harmonic mean of 19.4.", "The remaining notes are on the crystal's structure and ground state.", "Another structure of this formula, one from the Materials Project in space group Immm too but with its atoms arranged differently, lies 11 meV per atom below the crystal."]}, "run_times": {"this_property": ["r²SCAN single point with band energies, 5 runs (11 atoms, 288 k-points): from 16 s (bands at 242 k-points) to 50 s (bands at 320 k-points) on 16 vCPUs, summing to 2.2 min.", "BoltzTraP2, band interpolation and Boltzmann transport, 3 runs (11 atoms, 4 bands): from 5 s (103 irreducible k-points) to 7 s (605 irreducible k-points) on 4 vCPUs (AMD EPYC), summing to 19 s.", "Together these used 37 vCPU-minutes."]}}